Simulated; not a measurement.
{"property": "adsorption energy", "adsorbate": "SiI4", "adsorbate_name": "silicon tetraiodide", "adsorbate_formula": "I4Si", "surface": "bare W(110)", "series": ["Adsorption of the compounds SiX4 on bare W(110), changing the ligands", "Adsorption of the compounds MI4 on bare W(110), changing the central atom M", "Adsorption of SiI4 on the close-packed faces of bare metals, changing the metal", "Adsorption of SiI4 on the metals, nitrides and oxides that meet in selective deposition, changing the surface"], "definition": "The energy of the slab with one adsorbate, less those of the relaxed clean slab and the free adsorbate, so that a negative one means binding. It has no zero-point, thermal or spin–orbit term.", "method": "Plane-wave PAW DFT, with a dipole correction and Gaussian smearing of 0.2 eV, extrapolated to none. r²SCAN+rVV10 relaxed the slabs at a cutoff of 570 eV with a Γ-centred 3×3 mesh. rev-vdW-DF2 and vdW-DF2 each relaxed the lowest structure and its references again, with no search of its own (so a looser form may be lower in it) and with the slab scaled to its own lattice, at 510 eV (570 for vdW-DF2). The free adsorbate is in a box, at Γ with 0.01 eV of smearing. The DFT code's cutoffs are the middle of a smooth edge, and its single points have its search for lower electronic states. The slab's runs have no spin.", "slab": "The slab was cut from the bulk crystal, with 4 atomic layers. The lowest 2 are held at the bulk's places. Its cell has 64 W, and one adsorbate on one side, which is 0.88 per nm².", "search": "The learned potential PET-MAD with D3 and another learned potential proposed poses from 208 starts and 48 further moves. DFT took a few steps in 9 trials, and went on to relax 6. The search was for the whole molecule, and didn't look for its reactions, whose products may lie much lower. Starts were put in contact, so a barrier may lie between the gas and a structure here.", "known_errors": "Against 21 measured energies of atoms, CH₃, CO and NO on late transition metals, most at a higher coverage than ours, r²SCAN+rVV10 failed our check. It missed them by 0.55 eV on average (23% of their mean), always binding too strongly, and changes between like cases by 0.14 eV (38%). The other methods' errors in the energies were 20% in rev-vdW-DF2, 8% in vdW-DF2 and 8% in RPBE. For CO and NO alone r²SCAN+rVV10's error was 51%, and it put CO on another site on 4 of 5 metals where it is measured on top. None of those adsorbates had Si. Against the RPA on its own structures, on Cu, Ru, Mo and TiN, r²SCAN+rVV10 bound molecules more strongly by 0.42 eV on average (44%, in 38 cases), and atoms and radicals by 0.45 eV (12%, in 17). rev-vdW-DF2 did so by 21% and 13%. In 70 random cases, two searches that were at least as thorough as this one differed by over 0.05 eV in five (by up to 1.2 eV, or about 50%), and in a sixth only one of them found a minimum with the molecule whole. So a lower structure is missed in a few per cent or more. In 25 cases, 1.3 to 2 times the area moved the energy by 0.02 eV on average (1%), and 0.19 at most. On ten metallic faces two more held layers moved CO's and O's energies by 0.06 eV on average (2%), and by 0.13 at most.", "outcome": "No start stayed whole when DFT relaxed it, even one that began with no bond to the surface, so there is no value for the whole adsorbate. The rest is for the lowest product of those starts or of the same at other sites, which needn't be the lowest that there is.", "energy_of_that_product_eV": {"r²SCAN+rVV10": -9.16, "rev-vdW-DF2": -8.43, "vdW-DF2": -6.29}, "agreement": "The 3 functionals agree on the sign. They span 2.87 eV, or 31% of r²SCAN+rVV10's value.", "in_r²SCAN+rVV10": {"geometry": {"about": "A bond here is a distance within 0.4 Å of the sum of two covalent radii, or 0.3 Å with H.", "binding": "It is split into Si (bonded to the surface's W) and 4 × I (bonded to the surface's W). Within the adsorbate 4 I–Si bonds opened.", "bonds_to_the_surface": {"adsorbate Si (which had bonds to 4 I) to surface W": {"ang": [2.42, 2.48, 2.75, 2.83], "bond_index_ICOBI": [0.76, 0.69, 0.42, 0.38]}, "adsorbate I (which had bonds to 1 Si) to surface W": {"ang": [2.75, 2.81, 2.82, 2.84, 2.85, 2.85, 2.85, 2.85, 2.86, 2.91, 2.94, 2.97], "bond_index_ICOBI": [0.43, 0.37, 0.38, 0.35, 0.34, 0.34, 0.35, 0.34, 0.35, 0.33, 0.27, 0.28]}}, "height_of_its_lowest_Si_over_the_outermost_W_ang": 1.82, "largest_move_in_the_slab_but_for_H_ang": {"W": 0.15}, "shortest_distance_to_its_periodic_images_ang": 4.62}, "rVV10's_term_within_the_whole_eV": -1.25, "bader_charges_e": {"net_on_the_adsorbate's_atoms": -1.94, "at_its_closest_bonds_before_and_after": {"adsorbate I (which had bonds to 1 Si)": [-0.51, -0.41], "adsorbate Si (which had bonds to 4 I)": [2.04, -0.29], "surface W": [-0.06, -0.03]}}, "dipole_of_the_free_adsorbate_debye": 0.02, "work_function_clean_and_covered_eV": [4.99, 4.15], "d_band_centre_of_the_clean_site_from_the_fermi_level_eV": {"W": 0.0}, "other_relaxed_structures": [{"binding": "It is split into Si (bonded to the surface's W) and 4 × I (bonded to the surface's W). Within the adsorbate 4 I–Si bonds opened.", "energy_from_the_same_zero_eV": -8.95}], "structure": {"about": "In Å, from the slab's nearest atom, with z along the outward normal.", "cell_ang": [[10.951, 0.0, 0.0], [-3.65, 10.325, 0.0], [0.0, 0.0, 28.0]], "adsorbate": ["Si 0.94 1.23 1.86", "I -0.44 -3.47 2.32", "I -2.59 1.78 2.39", "I 3.44 3.74 2.34", "I 4.99 -1.50 2.32"], "nearest_atoms_of_the_slab": ["W 0.00 0.00 0.00", "W 1.87 2.70 0.08", "W -3.66 2.71 0.04", "W 2.70 0.10 0.08", "W 3.64 5.28 0.01", "W 4.64 2.63 0.04", "W -0.84 2.63 0.16", "W 3.63 -2.51 0.04", "W 5.46 0.11 0.01", "W 0.97 -2.53 0.02", "W -0.86 -5.10 0.01", "W -1.85 -2.45 0.05", "W 6.43 -2.53 0.07", "W -2.69 0.06 0.05", "W 1.89 -5.12 0.01", "W 0.90 5.26 0.01"]}}, "as_the_other_functionals_relaxed_it": {"rev-vdW-DF2": {"lattice_longer_by_percent": 0.3, "bond_from_its_Si_to_W_ang": 2.44}, "vdW-DF2": {"lattice_longer_by_percent": 2.7, "bond_from_its_Si_to_W_ang": 2.49}}, "orbital_levels_from_the_vacuum_eV": {"about": "An empty level within 1.2 eV of the vacuum is left out.", "r²SCAN+rVV10": {"free_adsorbate": {"highest_filled": -6.88, "lowest_empty": -3.25}}}, "runs_below": "They are those on the slab with its adsorbate, and any that ran out of memory. The references' had like inputs, and are left out with their warnings. The first steps were stopped after six on purpose, which the DFT code can call a failure.", "run_times": ["relaxations with a learned potential, and not DFT (69 atoms): 27 s on one shared H100.", "search for poses with the learned potential PET-MAD-S 1.6.0 and D3 (69 atoms): 314 s on 16 vCPUs (Intel Xeon).", "r²SCAN+rVV10 first steps from several poses in the DFT code, 3 runs (69 atoms): 486 to 1,788 s each on 8 vCPUs (AMD EPYC, Intel Xeon).", "r²SCAN+rVV10 relaxation, 5 runs (69 atoms): 1,177 to 5,409 s each on 8 vCPUs (AMD EPYC, Intel Xeon).", "run in the DFT code that needed more memory, 2 runs: 308 to 329 s each on 8 vCPUs (AMD EPYC).", "r²SCAN+rVV10 single point (69 atoms): 745 s on 16 vCPUs (Intel Xeon).", "r²SCAN+rVV10 single point (69 atoms): 473 s on 8 vCPUs (Intel Xeon).", "rev-vdW-DF2 relaxation (69 atoms): 230 s on 8 vCPUs (Intel Xeon).", "rev-vdW-DF2 single point (69 atoms): 106 s on 8 vCPUs (AMD EPYC).", "vdW-DF2 relaxation (69 atoms): 521 s on 8 vCPUs (Intel Xeon).", "vdW-DF2 single point (69 atoms): 69 s on 16 vCPUs (AMD EPYC)."]}